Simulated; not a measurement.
{"formula": "Pd12Cu3Sn", "space_group": "P4/mmm", "property": "optical response and colour of a metal", "method": {"name": "r²SCAN", "program": "dft", "known_error": "In our tests on 21 metals, its reflectance near 633 nm missed the measured one by 4 percentage points in the median, but by 19 to 28 in copper, TiN and AuAl₂, and in an earlier test by 38 in VN."}, "notes": ["The spectrum is that of independent particles, without local fields or spin–orbit coupling. The free electrons' damping isn't calculated, but taken as 0.1 eV. The transitions between bands are smeared by 0.1 eV, and their lifetimes, which would smooth peaks and dips, are left out.", "A reflectance is a flat surface's at normal incidence, and the colour is that of its mirror reflection in daylight. They and ε are means over polarisations. The film is free-standing and has that mean ε, and the sunlight is AM1.5G. The sphere is far smaller than the wavelength, and a value for a range is a mean over photon energy.", "The lowest plasmon is taken as the first energy at which ε₁ rises through zero with an ε₂ under 2, or under 5 if that zero is sharp."], "values": {"unscreened_plasma_energy_of_free_electrons_eV": 4.68, "least_unscreened_plasma_energy_over_polarisations_eV": 4.3, "polarisation_of_plasmon_and_onset": "across c", "lowest_plasmon_eV": null, "interband_onset_eV": null, "reflectance_percent": {"450 nm": 61, "550 nm": 64, "633 nm": 67, "650 nm": 68}, "permittivity_at_633_nm": {"ε1": -12, "ε2": 18}, "interband_ε2": {"0.5 eV": 112, "0.75 eV": 62, "1 eV": 41, "1.25 eV": 30, "1.5 eV": 25, "2 eV": 17, "3 eV": 9.8, "5 eV": 6.1}, "plasmonic_quality_−ε1/ε2_at_633_nm": 0.66, "colour_CIELAB": {"L*": 84, "a*": 1, "b*": 3, "C*": 3}, "sunlight_absorbed_by_an_opaque_piece_percent": 29, "daylight_through_a_10_nm_film_percent": 25, "width_of_hyperbolic_range_eV": 0.0, "absorption_of_a_small_sphere_in_water_um2_per_um3": {"400 to 700 nm": 18, "700 to 1350 nm": 3.7}, "mean_interband_ε2_from_800_to_2500_nm": 49}, "structure": {"cell": {"a": 3.902, "c": 15.35}, "sites": [["Pd", "1a", 0, 0, 0], ["Pd", "1b", 0, 0, 0.5], ["Pd", "2g", 0, 0, 0.2437], ["Pd", "4i", 0, 0.5, 0.1217], ["Pd", "4i", 0, 0.5, 0.3674], ["Cu", "1c", 0.5, 0.5, 0], ["Cu", "2h", 0.5, 0.5, 0.2443], ["Sn", "1d", 0.5, 0.5, 0.5]], "relaxed_in": "r²SCAN", "starting_structure": "a calculated one from the Alexandria database"}, "ground_state": {"method": "r²SCAN", "program": "dft", "energy_above_hull_meV_per_atom": 27, "magnetic_order": "none"}, "notes_on_the_results": {"notes": ["The free electrons' plasma energy is 4.68 eV (4.9 across c and 4.3 along c). The plasmon is given for light polarised across c, where the crystal conducts best. That polarisation's ε₁ first rises through zero at 7.59 eV, but with an ε₂ of 2.6 that is too damped to count as a plasmon. With such a loss a zero counts only if its width is under a fifth of its energy, and this one's width is 6.43 eV. That polarisation has no plasmon up to 24 eV.", "For light polarised across c, the ε₂ of the transitions between bands is already over 1 at 0.3 eV, the lowest energy that is looked at, so no onset is given.", "At 633 nm, depending on the polarisation, it reflects 66% across c and 69% along c, a contrast of 3 points.", "The absorption of a small sphere of it in water has no strong, clear peak between 0.5 and 5 eV, but rises to 76 μm² per μm³ by 5 eV. The sphere's plasmon needs ε₁ near −3.5 and a small ε₂.", "From 7.48 eV to 7.58 eV, ε₁ is negative for one polarisation and positive for another. But to count as hyperbolic it has to be larger in size than ε₂ in both, and no such range is 0.05 eV wide. Within that stretch it comes nearest at 7.51 eV, where ε is −0.05 + 2.6i across c and 0.05 + 2.3i along c."]}, "run_times": {"this_property": ["r²SCAN single point with independent-particle optics (16 atoms, 256 k-points, 128-point k-mesh for the optics, 278 bands, k·p interpolation between the k-points): 7.1 min on 4 vCPUs (Intel Xeon)."]}}